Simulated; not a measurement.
{"material": "amorphous SiO₂/largely crystalline HfO₂ with an oxide layer of 75% Pm and 25% Ce", "family": "dipole layers between amorphous silica and largely crystalline hafnia", "design": {"dopant": "Ce", "codopant": "Pm", "share": 75}, "added_cations_1e14_per_cm2": {"Ce": 1.81, "Pm": 5.44}, "method": "Learned potentials made this structure. NEP89 quenched the two films, and PET-MAD relaxed them, and then, with every mass set to 25 u, melted the middle of the stack at 5000 K, held it at 3200 K for 4.5 ps, cooled it to 1400 K in 9 ps and then to 100 K, and relaxed it. r²SCAN in our DFT code at 500 eV (PAW, Γ point, dipole correction) then relaxed it for up to 12 steps, towards 0.12 eV/Å. Atoms tagged 0 stayed where the potentials put them, and those tagged 2 moved as one body. The undoped stacks' and crystalline oxides' values were calculated beforehand in our DFT code, with the same PAW files. A threshold shift is the vacuum step of a blank, which is the same stack with a layer of HfO₂, less this stack's. The learned potential is poor for open 4f shells, so it melted La in place of Pm, and only the DFT relaxation tells the two apart. There Pm is trivalent, with its 4f electrons held in the core, so their levels are left out of the gap.", "check_against_measurements": "This method missed its check: for six elements, differences between mean shifts were 0.32 V off, where 0.25 was allowed and predicting no change gives 0.44. That supports a large change's direction, and not its size. The other quantities are unchecked. No measured shift was compared for Ce. No measured shift was compared for Pm.", "limits": "There is no silicon channel, gate metal or fixed charge, and the layer was put at the interface by hand. The potentials have no explicit long-range electrostatics. PET-MAD's energies favour large dipoles more than r²SCAN's do, so it probably exaggerates differences between layers. The slab's free faces can set its gap. The melt's height is fixed by an assumed volume for each oxide, which the added thickness mostly repeats.", "note": "This is one small glass. Its step scatters from glass to glass by 0.6 to 1.2 V, depending on the layer, so only the mean of many is a prediction. A state's shares are as our DFT code divides it among the atoms, and another division would give other shares.", "caution": "Some of these results are doubtful; see the notes after them.", "zero_of_the_shifts": "The blank only adds HfO₂ to HfO₂, which should shift nothing, yet its vacuum step lies 0.26 ± 0.05 V from that of the stack with no layer, for an unknown cause. So the zero of these shifts is unsure by about that much, and those from the blank were mostly more negative than the measured ones.", "threshold_shift_of_all_cells_V": {"mean": -0.546, "standard_error": 0.064, "cells": 127, "mean_from_the_stack_with_no_layer": -0.279}, "r2SCAN": {"vacuum_step_hafnia_less_silica_eV": -1.915, "slab_gap_eV": 1.179, "highest_filled_state_shares": {"Si": 0.03, "O": 0.96, "Hf": 0.0, "Pm": 0.01, "Ce": 0.0}, "lowest_empty_state_shares": {"Si": 0.0, "O": 0.04, "Hf": 0.0, "Pm": 0.0, "Ce": 0.96}, "threshold_shift_V": 0.12, "largest_force_left_eV_per_angstrom": 0.133, "dopants": {"Ce": {"effective_coordination_number": 4.73, "oxygen_bond_angstrom": 2.202, "share_of_its_oxygens_on_Si": 0.0, "share_of_its_oxygens_on_Hf": 0.8}, "Pm": {"effective_coordination_number": 5.88, "oxygen_bond_angstrom": 2.391, "share_of_its_oxygens_on_Si": 0.52, "share_of_its_oxygens_on_Hf": 0.44}}, "Si_O_Si_bridges": 42, "oxygens_on_one_Si": 12, "O_O_bonds": 0}, "structure_from_the_learned_potentials": {"cell_angstrom": [10.5, 10.5, 29.0], "elements": "Si O O Si O O Si O O O O O O O O O O O Si Si O Si O O O O Si Si O O Si O O Si Si O Si O Si Si O O O O Si Si O O O O O O O Si Si O O O Si Si Si O O Si O O O Si O O O Si O O O O Hf O O O O Hf O O O O Hf O O O O O O Hf O Hf O O Hf O O O O Hf Hf Hf Hf Hf O Hf Hf Hf Hf O Hf Hf Hf O Hf O O O O Hf O Hf O O O O O O O O O O Hf O O Hf O Hf O O Pm O O O O O Ce O Pm Pm O O O O Pm O Ce O Pm Pm O", "tags": "001001101000110110010000100110111011001001111000011011011100100101110101111211211112112222121222212212221121211121221122111221112212122211222112111111111111111111111", "positions_angstrom": [[9.808, 4.388, 5.852], [6.827, 3.411, 7.646], [4.485, 6.055, 13.981], [0.954, 9.727, 6.3], [6.502, 7.398, 5.304], [6.604, 5.82, 12.313], [2.976, 4.496, 9.044], [2.878, 5.903, 8.208], [8.584, 7.339, 9.647], [0.759, 0.532, 5.314], [5.803, 4.938, 5.856], [9.678, 7.114, 7.307], [4.374, 0.46, 18.065], [2.302, 9.75, 11.131], [9.866, 4.404, 7.467], [3.053, 8.445, 8.929], [9.522, 0.824, 12.125], [4.779, 7.23, 7.141], [6.358, 0.833, 6.288], [8.634, 0.001, 11.019], [8.28, 4.0, 5.458], [10.03, 7.358, 5.744], [0.396, 3.266, 5.359], [7.738, 0.859, 7.186], [6.35, 4.338, 10.096], [0.888, 8.255, 5.618], [6.811, 3.658, 6.049], [9.959, 6.826, 10.48], [5.726, 1.869, 9.628], [4.859, 0.7, 7.004], [0.108, 4.384, 8.902], [2.492, 7.748, 12.839], [7.973, 3.627, 12.043], [3.263, 0.778, 7.438], [5.799, 3.339, 8.931], [3.076, 4.721, 10.623], [3.914, 7.117, 8.484], [10.159, 9.804, 7.322], [5.541, 0.788, 10.817], [6.037, 6.415, 6.499], [4.265, 3.652, 8.465], [0.048, 3.863, 12.82], [4.695, 1.053, 12.123], [1.574, 3.735, 8.711], [6.51, 4.277, 11.711], [0.844, 1.93, 6.164], [7.196, 6.24, 7.657], [6.655, 10.052, 5.306], [10.175, 5.834, 5.178], [8.793, 10.326, 14.577], [0.278, 5.92, 9.43], [2.39, 1.992, 6.727], [0.512, 7.866, 11.072], [3.284, 9.746, 9.848], [7.415, 8.677, 5.701], [8.59, 8.965, 11.45], [9.817, 3.667, 10.149], [3.111, 0.663, 9.05], [9.21, 0.554, 7.833], [8.287, 7.394, 8.076], [10.044, 0.233, 13.579], [6.299, 2.237, 5.443], [8.869, 8.301, 5.056], [1.457, 8.722, 12.086], [10.222, 1.77, 7.364], [9.371, 5.834, 11.615], [7.043, 0.354, 11.21], [6.08, 6.214, 13.86], [7.6, 8.695, 7.343], [9.048, 0.371, 9.459], [2.43, 9.941, 6.968], [9.461, 4.177, 11.674], [9.282, 5.902, 17.616], [5.926, 9.017, 16.247], [6.352, 5.644, 20.296], [6.273, 9.024, 23.932], [7.631, 2.246, 19.759], [4.486, 5.265, 18.071], [2.775, 9.027, 23.934], [9.882, 5.242, 20.28], [9.953, 10.469, 20.18], [0.638, 3.36, 14.736], [4.036, 2.971, 16.683], [4.519, 6.621, 21.93], [9.97, 2.601, 19.319], [4.998, 7.004, 9.712], [4.518, 2.624, 23.506], [9.771, 6.585, 23.891], [1.021, 9.346, 22.121], [2.771, 3.772, 23.944], [4.642, 8.236, 19.221], [6.269, 1.331, 23.877], [9.231, 2.926, 16.23], [2.772, 10.461, 22.401], [1.014, 1.376, 21.921], [6.273, 10.462, 22.404], [4.517, 1.371, 21.92], [1.212, 5.248, 18.159], [9.773, 10.465, 22.407], [9.773, 9.029, 23.939], [1.274, 7.885, 18.469], [4.522, 9.344, 22.115], [8.022, 1.375, 21.925], [4.523, 7.878, 23.511], [0.915, 6.776, 16.624], [0.943, 1.28, 19.823], [1.019, 2.623, 23.511], [2.89, 4.055, 17.939], [6.266, 3.772, 23.934], [0.874, 6.526, 19.855], [8.18, 6.211, 19.442], [9.94, 3.996, 17.804], [8.024, 7.878, 23.512], [9.576, 7.744, 19.73], [6.27, 5.212, 22.41], [2.77, 5.213, 22.416], [4.605, 6.408, 19.747], [3.41, 0.243, 15.09], [1.022, 7.88, 23.516], [9.769, 1.333, 23.882], [5.761, 2.906, 19.655], [2.724, 0.285, 20.362], [8.438, 9.892, 17.386], [9.771, 5.215, 22.417], [8.025, 6.624, 21.929], [8.239, 1.15, 16.109], [2.755, 5.624, 20.248], [6.257, 0.359, 20.213], [8.022, 4.098, 22.124], [8.025, 9.346, 22.119], [2.622, 7.286, 15.94], [2.772, 6.584, 23.887], [6.636, 2.014, 15.419], [2.767, 1.33, 23.872], [1.021, 4.099, 22.129], [6.275, 6.582, 23.882], [10.1, 9.209, 18.399], [2.705, 2.581, 19.234], [4.517, 4.095, 22.119], [8.02, 2.626, 23.511], [9.769, 3.774, 23.943], [4.42, 1.397, 19.835], [7.408, 1.604, 17.952], [1.017, 6.626, 21.933], [7.963, 7.876, 15.81], [7.967, 4.093, 18.737], [10.184, 8.301, 16.45], [1.325, 3.047, 16.837], [6.849, 5.624, 15.155], [7.169, 7.436, 18.214], [2.633, 1.02, 16.772], [0.573, 9.513, 13.203], [4.613, 2.168, 14.057], [4.017, 8.438, 14.721], [5.281, 3.702, 12.526], [2.507, 3.434, 14.146], [0.329, 1.352, 14.457], [4.894, 9.833, 10.27], [2.722, 5.297, 12.686], [6.358, 7.832, 13.726], [6.132, 9.441, 18.276], [0.95, 0.246, 18.04], [6.496, 8.004, 11.148], [6.284, 3.881, 16.992], [0.395, 5.248, 15.423]]}, "structure_after_r2SCAN": {"cell_angstrom": [10.5, 10.5, 29.0], "elements": "Si O O Si O O Si O O O O O O O O O O O Si Si O Si O O O O Si Si O O Si O O Si Si O Si O Si Si O O O O Si Si O O O O O O O Si Si O O O Si Si Si O O Si O O O Si O O O Si O O O O Hf O O O O Hf O O O O Hf O O O O O O Hf O Hf O O Hf O O O O Hf Hf Hf Hf Hf O Hf Hf Hf Hf O Hf Hf Hf O Hf O O O O Hf O Hf O O O O O O O O O O Hf O O Hf O Hf O O Pm O O O O O Ce O Pm Pm O O O O Pm O Ce O Pm Pm O", "tags": "001001101000110110010000100110111011001001111000011011011100100101110101111211211112112222121222212212221121211121221122111221112212122211222112111111111111111111111", "positions_angstrom": [[9.808, 4.388, 5.852], [6.827, 3.411, 7.646], [4.601, 6.241, 13.953], [0.954, 9.727, 6.3], [6.502, 7.398, 5.304], [6.608, 5.978, 12.126], [2.971, 4.509, 9.071], [2.878, 5.903, 8.208], [8.556, 7.35, 9.649], [0.759, 0.532, 5.314], [5.803, 4.938, 5.856], [9.678, 7.114, 7.307], [4.505, 0.858, 17.541], [2.341, 9.761, 11.111], [9.866, 4.404, 7.467], [3.039, 8.444, 8.906], [9.559, 0.882, 11.969], [4.779, 7.23, 7.141], [6.358, 0.833, 6.288], [8.662, -0.034, 10.962], [8.28, 4.0, 5.458], [10.03, 7.358, 5.744], [0.396, 3.266, 5.359], [7.738, 0.859, 7.186], [6.3, 4.361, 10.037], [0.888, 8.255, 5.618], [6.811, 3.658, 6.049], [9.944, 6.849, 10.487], [5.807, 1.837, 9.524], [4.859, 0.7, 7.004], [0.094, 4.403, 8.897], [2.508, 7.744, 12.791], [7.857, 3.694, 12.005], [3.263, 0.778, 7.438], [5.793, 3.334, 8.895], [3.053, 4.784, 10.64], [3.914, 7.117, 8.484], [10.159, 9.804, 7.322], [5.586, 0.773, 10.703], [6.037, 6.415, 6.499], [4.265, 3.652, 8.465], [-0.047, 3.75, 12.638], [4.754, 1.152, 11.976], [1.561, 3.744, 8.756], [6.438, 4.411, 11.633], [0.844, 1.93, 6.164], [7.196, 6.24, 7.657], [6.655, 10.052, 5.306], [10.175, 5.834, 5.178], [8.638, 10.337, 14.241], [0.25, 5.936, 9.433], [2.39, 1.992, 6.727], [0.522, 7.882, 11.049], [3.294, 9.74, 9.813], [7.415, 8.677, 5.701], [8.673, 8.953, 11.442], [9.683, 3.692, 10.057], [3.124, 0.672, 9.048], [9.21, 0.554, 7.833], [8.287, 7.394, 8.076], [9.994, 0.252, 13.416], [6.299, 2.237, 5.443], [8.869, 8.301, 5.056], [1.483, 8.73, 12.039], [10.222, 1.77, 7.364], [9.346, 5.851, 11.61], [7.049, 0.235, 11.118], [6.168, 6.432, 13.673], [7.6, 8.695, 7.343], [9.049, 0.348, 9.427], [2.43, 9.941, 6.968], [9.351, 4.195, 11.572], [9.501, 6.284, 17.07], [5.983, 9.361, 15.777], [6.498, 6.053, 19.763], [6.422, 9.424, 23.368], [7.776, 2.618, 19.256], [4.702, 5.595, 17.531], [2.923, 9.427, 23.369], [10.043, 5.603, 19.686], [10.116, 10.829, 19.655], [0.649, 3.543, 14.473], [4.189, 3.282, 16.216], [4.668, 7.021, 21.365], [10.004, 2.945, 18.945], [4.992, 7.026, 9.708], [4.666, 3.024, 22.941], [9.92, 6.985, 23.326], [1.17, 9.746, 21.556], [2.92, 4.172, 23.379], [4.786, 8.623, 18.727], [6.417, 1.731, 23.312], [9.365, 3.402, 15.834], [2.92, 10.861, 21.836], [1.162, 1.776, 21.356], [6.422, 10.862, 21.839], [4.666, 1.771, 21.356], [1.369, 5.618, 17.62], [9.921, 10.866, 21.842], [9.922, 9.429, 23.374], [1.382, 8.281, 17.937], [4.671, 9.744, 21.55], [8.17, 1.775, 21.36], [4.672, 8.278, 22.946], [1.02, 7.089, 16.076], [1.067, 1.655, 19.284], [1.167, 3.024, 22.946], [3.067, 4.445, 17.427], [6.415, 4.172, 23.369], [1.028, 6.916, 19.294], [8.305, 6.616, 18.899], [10.062, 4.377, 17.472], [8.173, 8.278, 22.947], [9.71, 8.118, 19.221], [6.418, 5.612, 21.845], [2.919, 5.613, 21.852], [4.756, 6.781, 19.181], [3.456, 0.375, 14.707], [1.171, 8.28, 22.951], [9.918, 1.733, 23.317], [5.894, 3.31, 19.027], [2.852, 0.675, 19.793], [8.532, 10.256, 16.928], [9.92, 5.615, 21.852], [8.173, 7.024, 21.364], [8.47, 1.488, 15.626], [2.912, 5.996, 19.676], [6.415, 0.792, 19.665], [8.171, 4.498, 21.559], [8.174, 9.746, 21.554], [2.83, 7.605, 15.767], [2.92, 6.985, 23.322], [6.822, 2.318, 14.952], [2.916, 1.73, 23.307], [1.169, 4.499, 21.564], [6.423, 6.982, 23.317], [10.224, 9.55, 17.865], [2.864, 3.015, 18.774], [4.665, 4.495, 21.554], [8.168, 3.026, 22.946], [9.917, 4.175, 23.378], [4.548, 1.826, 19.29], [7.625, 2.023, 17.429], [1.166, 7.026, 21.368], [8.027, 8.25, 15.401], [8.084, 4.523, 18.241], [10.277, 8.628, 15.922], [1.403, 3.319, 16.542], [7.066, 5.94, 14.912], [7.338, 7.833, 17.67], [2.723, 1.368, 16.28], [0.63, 9.612, 13.134], [4.763, 2.244, 13.838], [4.131, 8.629, 14.416], [5.17, 3.963, 12.489], [2.545, 3.247, 13.934], [-0.016, 1.445, 14.464], [4.913, 9.813, 10.216], [2.933, 5.31, 12.739], [6.349, 8.05, 13.414], [6.243, 9.849, 17.765], [1.048, 0.619, 17.512], [6.529, 8.111, 11.004], [6.452, 4.138, 16.556], [0.911, 5.529, 14.74]]}, "notes_on_the_results": {"known_limit": "Where our DFT code holds a lanthanide's 4f shell in the core, it uses pslibrary's PAW files with an added f projector. That projector was set by agreement with VASP, so a repeat in VASP isn't wholly independent. "}, "run_times": ["melt and quench of 2 cells with the learned potential PET-MAD, 64 runs (165 atoms): 2,588 to 6,067 s each on 4 vCPUs (AMD EPYC, Intel Xeon).", "r²SCAN relaxation in our DFT code, 128 runs (165 atoms): 529 to 2,604 s each on 16 vCPUs (AMD EPYC, Intel Xeon).", "HSE06 single point in our DFT code, 4 runs (165 atoms): 817 to 1,322 s each on 16 vCPUs (AMD EPYC, Intel Xeon)."]}